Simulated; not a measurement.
{"formula": "ScMnPdPt", "space_group": "Pmmm", "property": "relaxed structure and formation energy", "method": {"name": "r²SCAN", "program": "our DFT code", "known_error": "On magnetic metals in our tests, it missed measured formation enthalpies by 0.08 eV per atom and volumes by 2% on average. Its competing phases and elements may have used any of our builds. Put on one zero, their energies agreed within 0.13 meV per atom in nine of ten, but about one magnetic run in fifty ended in another state."}, "notes": ["A learned potential took the relaxation's first steps, and DFT finished it. No distortion of lower symmetry was looked for, except any that an order of spins or orbitals brings, so the crystal may be unstable against one.", "The values with spin–orbit coupling rest on a further run, with no atom moved and the spins started along c. All the others leave it out. In our tests on six compounds, our DFT code and VASP differed by 0.01 eV per atom on average in the coupling's effect on the formation energy.", "The hull is built from a list of measured and predicted phases of these elements, in the same method. Most of those were relaxed by a learned potential and then loosely by DFT, which in a few left the potential's cell as it was.", "In our tests the cohesive energies of 22 transition metals missed by 0.4 eV per atom on average, and a compound carries its elements' errors in proportion.", "The states at the Fermi level are averaged over about 0.1 eV.", "Our list of phases has no other structure of this formula, so none was compared.", "r²SCAN can give a metal moments that are too large, or that the real one lacks, and can choose the wrong order."], "structure": {"cell": {"a": 3.539, "b": 4.257, "c": 4.269}, "sites": [["Sc", "1a", 0, 0, 0], ["Mn", "1g", 0, 0.5, 0.5], ["Pd", "1f", 0.5, 0.5, 0], ["Pt", "1d", 0.5, 0, 0.5]], "relaxed_in": "r²SCAN", "before_relaxation": {"source": "a calculated one from the Alexandria database", "space_group": "Pmmm", "cell": {"a": 3.742, "b": 4.138, "c": 4.151}, "sites": [["Sc", "1a", 0, 0, 0], ["Mn", "1g", 0, 0.5, 0.5], ["Pd", "1f", 0.5, 0.5, 0], ["Pt", "1d", 0.5, 0, 0.5]]}}, "values": {"formation_energy_eV_per_atom": -0.895, "energy_above_hull_meV_per_atom": 37, "cohesive_energy_eV_per_atom": 5.15, "band_gap_eV": 0.0, "states_at_fermi_level_per_eV_per_atom": 0.47, "unenhanced_sommerfeld_coefficient_mJ_per_K2_per_mol_of_atoms": 1.1, "density_g_per_cm3": 10.36, "volume_Å3_per_atom": 16.08, "magnetic_order": "antiferromagnetic", "kind_of_order_is_decided_in_this_method": true, "net_moment_μB_per_formula_unit": 0.0, "formation_energy_with_spin_orbit_eV_per_atom": -0.881, "band_gap_with_spin_orbit_eV": 0.0, "states_at_fermi_level_with_spin_orbit_per_eV_per_atom": 0.48, "dimensions_of_bonding": 3, "is_polar": false, "nearest_neighbours_Å": {"Mn–Pt": 2.77, "Sc–Pd": 2.77}, "neighbours": {"Sc": "4 Pd at 2.77 Å, 4 Pt at 2.77 Å, 4 Mn at 3.01 Å and 2 Sc at 3.54 Å", "Mn": "4 Pt at 2.77 Å, 4 Pd at 2.77 Å and 4 Sc at 3.01 Å [cuboctahedron]", "Pd": "4 Sc at 2.77 Å, 4 Mn at 2.77 Å and 4 Pt at 3.01 Å [cuboctahedron]", "Pt": "4 Mn at 2.77 Å, 4 Sc at 2.77 Å and 4 Pd at 3.01 Å [cuboctahedron]"}, "shortest_distances_of_other_pairs_Å": {"Mn–Mn": 3.54, "Pd–Pd": 3.54, "Pt–Pt": 3.54}, "lowest_mixture_of_other_formulas": [{"formula": "MnPd", "space_group": "P4/mmm", "share_of_atoms": 0.5, "formation_energy_eV_per_atom": -0.544, "structure_is_from": "the Materials Project"}, {"formula": "ScPt", "space_group": "Cmcm", "share_of_atoms": 0.5, "formation_energy_eV_per_atom": -1.32, "structure_is_from": "OQMD"}], "energy_above_that_mixture_meV_per_atom": 37}, "notes_on_the_results": {"notes": ["The formation energy is relative to hcp Sc (ferromagnetic in r²SCAN, unlike the real metal; the moments lower that metal by about 40 meV per Sc atom), antiferromagnetic δ-Mn (lower in r²SCAN than its usual form), fcc Pd (ferromagnetic in r²SCAN, unlike the real metal; the moments lower that metal by about 10 meV per Pd atom) and fcc Pt.", "The ScPt in the mixture lies 15 meV per atom below a measured form, which is in space group Pm-3m (COD 1523662)."]}, "run_times": {"relaxation_and_ground_state": ["The learned potential PET-OMat, first guess at the structure, which DFT may not use (4 atoms): 7 s on 4 vCPUs (Intel Xeon).", "Our DFT code, r²SCAN single point, 13 runs (spin-polarised): from 8 s (4 atoms, 128 k-points) to 23 s (8 atoms, 350 k-points, light settings) on 4 vCPUs (AMD EPYC), summing to 3.3 min.", "Our DFT code, r²SCAN single point, 3 runs (spin-polarised): from 14 s (16 atoms, 180 k-points, light settings) to 15 s (8 atoms, 720 k-points) on 16 vCPUs, summing to 43 s.", "Our DFT code, r²SCAN relaxation, 5 runs (spin-polarised): from 13 s (4 atoms, 588 k-points, 5 steps) to 29 s (4 atoms, 3,146 k-points, 5 steps) on 16 vCPUs (AMD EPYC), summing to 1.7 min.", "Our DFT code, r²SCAN single point with band energies (8 atoms, 700 k-points, bands at 274 k-points, spin-polarised): 11 s on 16 vCPUs (AMD EPYC).", "Our DFT code, r²SCAN single point with density of states (8 atoms, 200 k-points, 1,600-point k-mesh for the density of states, spin-polarised): 13 s on 16 vCPUs (AMD EPYC).", "Our DFT code, r²SCAN+SOC single point with density of states (8 atoms, 200 k-points, 1,600-point k-mesh for the density of states): 45 s on 16 vCPUs (AMD EPYC).", "Together these used 71 vCPU-minutes."]}}